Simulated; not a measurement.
{"formula": "CsKC2", "space_group": "Pnma", "property": "Bader charges", "method": {"name": "r²SCAN, with Bader's analysis of the density", "program": "our DFT code", "known_error": "In our tests on over 100 crystals, our DFT code's and VASP's mean charges of an element differed by 0.01 e in the median, and by about 0.3 e at most, in perchlorates, where our DFT code's match a calculation with all the electrons."}, "notes": ["A Bader charge is not an oxidation state: in a salt it's usually smaller, and in an alloy it also counts how the atoms share the space.", "Our own script averages the atoms' charges, and gives any maximum of the density on a bond between two like atoms of a non-metal or metalloid to those atoms.", "The remaining notes are on the crystal's structure and ground state.", "The gap in r²SCAN is typically 20 to 30% too narrow, by our tests."], "structure": {"cell": {"a": 8.251, "b": 5.966, "c": 8.858}, "sites": [["Cs", "4c", 0.0155, 0.25, 0.183], ["K", "4c", 0.1392, 0.25, 0.5948], ["C", "8d", 0.2203, 0.6445, 0.4027]], "relaxed_in": "r²SCAN", "starting_structure": "a calculated one from the Materials Project"}, "values": {"mean_charges_e": {"Cs": 0.8, "K": 0.81, "C": -0.8}, "mean_basin_volumes_Å3": {"Cs": 39.7, "K": 21.8, "C": 23.4}}, "ground_state": {"method": "r²SCAN", "program": "our DFT code", "energy_above_hull_meV_per_atom": 189, "magnetic_order": "none"}, "run_times": {"this_property": ["Our DFT code, r²SCAN single point with Bader charges (16 atoms, 90 k-points): 24 s on 4 vCPUs (AMD EPYC)."]}}